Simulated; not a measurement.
{"formula": "BiNiNbO5", "space_group": "P-1", "property": "refractive index and optical absorption", "method": {"name": "r²SCAN+U by independent particles, moved to HSE06's gap, without excitons, local fields, phonons or spin–orbit coupling", "program": "dft", "known_error": "We have no test on magnets, and in our tests on 54 other crystals with direct gaps over 1.2 eV, it missed the refractive index measured below the gap by 3% on average."}, "notes": ["In a magnet one shift for all transitions is crude, and those within an ion's own shell, which colour many such crystals, are missing. If p, d or f levels of Bi form a band edge, spin–orbit coupling mixes them, which can brighten a weak or forbidden transition, though not one that parity forbids, and can shrink the spread between polarisations.", "Spin–orbit coupling, which is left out, narrows the band gap by an estimated 0.22 eV, and may move the onsets by as much.", "The onsets share the error of HSE06's gap. In our tests on 44 magnetic insulators of 3d metals, HSE06 missed the measured gap, mostly an edge of absorption, by 0.7 eV on average, and was usually too wide.", "The remaining notes are on the crystal's structure and ground state.", "In our tests on oxides of divalent Mn or Ni, the gap in r²SCAN with a U was mostly too narrow, by up to 1.8 eV.", "With spin–orbit coupling a gap in r²SCAN+U is usually too narrow, so it needn't be nearer the real one than the gap without.", "r²SCAN+U can choose the wrong magnetic order, or give one to a crystal that really has none."], "caution": "The crystal's structure or ground state is in some doubt; see the notes after the results.", "values": {"refractive_index_at_long_wavelengths": 2.12, "electronic_permittivity": 4.5, "refractive_index_at_589_nm": 2.18, "refractive_index_at_589_nm_by_polarisation": {"at 35° from b": 2.16, "at 49° from c": 2.17, "at 37° from a": 2.22}, "birefringence_at_long_wavelengths": 0.06, "birefringence_at_589_nm": 0.063, "abbe_number": 26, "onset_of_direct_absorption_at_1_per_μm_eV": 4.51, "onset_above_band_gap_eV": 0.17, "onset_of_direct_absorption_at_10_per_μm_eV": 4.83, "direct_absorption_at_589_nm_per_μm": 0, "efficiency_of_an_ideal_solar_cell_0.5_μm_thick_by_direct_absorption_percent": 0.0}, "structure": {"cell": {"a": 5.277, "b": 6.916, "c": 7.211, "alpha": 111.46, "beta": 106.23, "gamma": 94.67}, "sites": [["Bi", "2i", 0.0965, 0.2581, 0.037], ["Ni", "2i", 0.3354, 0.871, 0.757], ["Nb", "2i", 0.3315, 0.3045, 0.6012], ["O", "2i", 0.0643, 0.2767, 0.3554], ["O", "2i", 0.2282, 0.1462, 0.7408], ["O", "2i", 0.2683, 0.9964, 0.0515], ["O", "2i", 0.3739, 0.7666, 0.4628], ["O", "2i", 0.4416, 0.5929, 0.7896]], "relaxed_in": "r²SCAN+U (U = 2.4 eV on Ni)", "starting_structure": "a calculated one from the Open Quantum Materials Database"}, "ground_state": {"method": "r²SCAN+U", "program": "dft", "energy_above_hull_meV_per_atom": 75, "magnetic_order": "antiferromagnetic"}, "notes_on_the_results": {"notes": ["Every transition is moved up by 0.78 eV, which makes the least direct gap 4.46 eV, as in HSE06. The band gap in HSE06 is 4.35 eV, and without phonons nothing is absorbed between the two.", "The transition across r²SCAN+U's least direct gap is weak: its Kane energy 2|p|²/m is 0.13 eV, as a mean over polarisations. The first transition at that point whose mean Kane energy is 1 eV or more lies 1.06 eV higher.", "Some polarisation reaches 1 per μm at 4.47 eV, and at 4.63 eV all of them do, a spread of 0.16 eV. The first polarisation lies at 6° from b and the last at 16° from a, 73° apart.", "Up to 11 eV, the mean ε₂, smoothed by 0.1 eV, has a peak of 6.8 at 7.2 eV.", "The remaining notes are on the crystal's structure and ground state.", "The ground state's band edges weren't searched for again with spin–orbit coupling, so its gap with that may be too wide."]}, "run_times": {"this_property": ["HSE06 single point with band energies (32 atoms, 18 k-points, bands at 8 k-points, spin-polarised): 1.8 min on 16 vCPUs (AMD EPYC).", "r²SCAN+U single point with independent-particle optics (32 atoms, 90 k-points, 290 bands, k·p interpolation between the k-points, spin-polarised): 3.4 min on 16 vCPUs (AMD EPYC).", "r²SCAN+U single point with independent-particle optics (32 atoms, 90 k-points, 1 k-point for the optics, 96 empty bands, spin-polarised): 3.0 min on 16 vCPUs (AMD EPYC).", "Together these used 2.2 vCPU-hours."]}}